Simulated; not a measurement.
{"formula": "TeO2", "space_group": "P4_12_12", "property": "spin–orbit splittings at the band edges", "method": {"name": "r²SCAN with spin–orbit coupling", "program": "dft", "known_error": "In our tests on 11 semiconductors with no atom heavier than tellurium, r²SCAN's split-off energies were typically 5% under the measured ones (in Carrier and Wei, arXiv:cond-mat/0403409), while its gaps are usually too narrow, and its spin splittings have had only one test against measurement (Sakano et al., arXiv:1205.3005)."}, "notes": ["The bands, and so the gap, were made self-consistent with spin–orbit coupling, with no atom moved.", "Coordinates of k are in the reciprocal axes of the conventional cell.", "The remaining notes are on the crystal's structure and ground state.", "The gap in r²SCAN is typically 20 to 30% too narrow, by our tests."], "structure": {"cell": {"a": 4.845, "c": 7.704}, "sites": [["Te", "4a", 0.0299, 0.0299, 0], ["O", "8b", 0.1389, 0.262, 0.184]], "relaxed_in": "r²SCAN", "starting_structure": "a calculated one from the Materials Project"}, "values": {"r²SCAN_gap_without_the_coupling_eV": 3.43, "r²SCAN_gap_with_the_coupling_eV": 3.34, "valence_top_at": "near k = (0.34, 0, 0)", "conduction_bottom_at": "near k = (0.24, 0.24, 0.06)", "valence_spin_splitting_meV": 1, "conduction_spin_splitting_meV": 53}, "measured": ["Measured: optical gap 3.75 eV (α).", "Measured: optical gap 3.5 eV."], "ground_state": {"method": "r²SCAN", "program": "dft", "energy_above_hull_meV_per_atom": 0, "magnetic_order": "none"}, "notes_on_the_results": {"notes": ["Without the coupling, neither edge is a threefold level that lies clear of the other bands, so no split-off energy is given.", "Spins at the valence edge: the band's two branches lie 1.3 meV apart. The edge is a valley away from the k-points at which time reversal makes them meet, so it has no Rashba coefficient.", "Spins at the conduction edge: the band's two branches lie 53 meV apart. The edge is a valley away from the k-points at which time reversal makes them meet, so it has no Rashba coefficient. Of such points the band comes nearest to the edge at X, 201 meV higher, near which its branches part by 2αk, with α of 0.97 eV Å along [1 0 0] and next to nothing across it.", "The remaining notes are on the crystal's structure and ground state.", "The crystal's relaxation began in space group P2_12_12_1 with 12 atoms in the primitive cell, and ended within 0.03 Å of the higher symmetry of space group P4_12_12."]}, "run_times": {"this_property": ["r²SCAN+SOC single point with band energies (12 atoms, 75 k-points, with a search for the band edges): 3.3 min on 16 vCPUs (AMD EPYC)."]}}